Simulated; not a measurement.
{"formula": "HfZn2", "space_group": "Fd-3m", "property": "optical response and colour of a metal", "method": {"name": "r²SCAN", "program": "dft", "known_error": "In our tests on 21 metals, its reflectance near 633 nm missed the measured one by 4 percentage points in the median, but by 19 to 28 in copper, TiN and AuAl₂, and in an earlier test by 38 in VN."}, "notes": ["The spectrum is that of independent particles, without local fields or spin–orbit coupling. The free electrons' damping isn't calculated, but taken as 0.1 eV. The transitions between bands are smeared by 0.1 eV, and their lifetimes, which would smooth peaks and dips, are left out.", "A reflectance is a flat surface's at normal incidence, and the colour is that of its mirror reflection in daylight. They and ε are means over polarisations. The film is free-standing and has that mean ε, and the sunlight is AM1.5G. The sphere is far smaller than the wavelength, and a value for a range is a mean over photon energy. The dip is the lowest clear local minimum from 390 to 750 nm, and its place is only rough.", "These are the figures of the magnetic order that is given, and can change much with that order. The plasma energy and colour can be far off if the moments are false.", "The lowest plasmon is taken as the first energy at which ε₁ rises through zero with an ε₂ under 2, or under 5 if that zero is sharp. The strongest peak of energy loss can lie far higher. Over 8 eV ε₁ often grazes zero, so the plasmon can be many eV wide, and another zero could have counted. Its energy hasn't been tested against measurement.", "The remaining notes are on the crystal's structure and ground state.", "r²SCAN can give a metal moments that are too large, or that the real one lacks, and can choose the wrong order."], "structure": {"origin_choice": 2, "cell": {"a": 7.287}, "sites": [["Hf", "8a", 0.125, 0.125, 0.125], ["Zn", "16d", 0.5, 0.5, 0.5]], "relaxed_in": "r²SCAN", "starting_structure": "a measured one from the Crystallography Open Database"}, "values": {"unscreened_plasma_energy_of_free_electrons_eV": 4.32, "lowest_plasmon_eV": 14.66, "interband_onset_eV": null, "reflectance_percent": {"450 nm": 43, "550 nm": 55, "633 nm": 59, "650 nm": 59}, "permittivity_at_633_nm": {"ε1": -5.9, "ε2": 18}, "dip_in_reflectance": {"wavelength_nm": 400, "reflectance_percent": 37}, "interband_ε2": {"0.5 eV": 47, "0.75 eV": 55, "1 eV": 48, "1.25 eV": 33, "1.5 eV": 27, "2 eV": 17, "3 eV": 8.9, "5 eV": 9.3}, "plasmonic_quality_−ε1/ε2_at_633_nm": 0.33, "colour_CIELAB": {"L*": 79, "a*": 0, "b*": 12, "C*": 12}, "sunlight_absorbed_by_an_opaque_piece_percent": 40, "daylight_through_a_10_nm_film_percent": 30, "absorption_of_a_small_sphere_in_water_um2_per_um3": {"400 to 700 nm": 21, "700 to 1350 nm": 4.8}, "mean_interband_ε2_from_800_to_2500_nm": 43}, "ground_state": {"method": "r²SCAN", "program": "dft", "energy_above_hull_meV_per_atom": 0, "magnetic_order": "ferromagnetic"}, "notes_on_the_results": {"notes": ["The mean ε₁ first rises through zero at 2.85 eV, but with an ε₂ of 9.2 that is too damped to count as a plasmon. The lowest zero that is sharp, or has little loss, is the plasmon at 14.66 eV.", "Up to 8 eV, the mean ε₂ of the transitions between bands has local peaks of 55 at 0.8 eV, 12 at 3.9 eV and 11 at 6.4 eV. It is already over 1 at 0.3 eV, the lowest energy that is looked at, so no onset is given. A clear window, in which it stays under 1 just above the plasmon, is looked for only where the plasmon lies under 5 eV.", "The absorption of a small sphere of it in water has no strong, clear peak between 0.5 and 5 eV, but rises to 50 μm² per μm³ by 5 eV. The sphere's plasmon needs ε₁ near −3.5 and a small ε₂."]}, "run_times": {"this_property": ["r²SCAN single point with independent-particle optics (6 atoms, 1,024 k-points, 40 empty bands, spin-polarised): 3.5 min on 4 vCPUs (AMD EPYC)."]}}